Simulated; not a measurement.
{"formula": "Cs4Sr3F10", "space_group": "I4/mmm", "property": "band gap", "method": {"name": "HSE06, without phonons or spin–orbit coupling, but for the values that name the coupling", "program": "dft"}, "notes": ["Coordinates of k are in the reciprocal axes of the conventional cell."], "structure": {"cell": {"a": 4.755, "c": 33.904}, "sites": [["Cs", "4e", 0, 0, 0.2955], ["Cs", "4e", 0, 0, 0.4304], ["Sr", "2a", 0, 0, 0], ["Sr", "4e", 0, 0, 0.1409], ["F", "4c", 0, 0.5, 0], ["F", "4e", 0, 0, 0.0703], ["F", "4e", 0, 0, 0.2113], ["F", "8g", 0, 0.5, 0.1395]], "relaxed_in": "r²SCAN", "starting_structure": "a calculated one from the Alexandria database"}, "values": {"band_gap_eV": 7.94, "gap_type": "indirect", "valence_top_at": "zone-boundary point k = (0.5, 0.5, 0)", "conduction_bottom_at": "Γ", "least_direct_gap_eV": 7.98, "least_direct_gap_at": "Γ", "band_gap_with_spin_orbit_eV": 7.93}, "ground_state": {"method": "r²SCAN", "program": "dft", "energy_above_hull_meV_per_atom": 18, "band_gap_eV": 6.74, "magnetic_order": "none"}, "notes_on_the_results": {"notes": ["The gap with spin–orbit coupling is HSE06's, less the 0.01 eV that the coupling takes from the gap in r²SCAN on this structure."], "on_the_method": {"known_error": "In our tests on 19 halides to which it gave over 6 eV, HSE06 was 2 eV narrower than the measured gap on average."}}, "run_times": {"this_property": ["HSE06 single point with band energies (17 atoms, 25 k-points, bands at 5 k-points): 15 s on 16 vCPUs (AMD EPYC).", "r²SCAN+SOC single point with band energies (17 atoms, 25 k-points, with a search for the band edges over many further k-points): 6 s on 16 vCPUs (AMD EPYC).", "Together these used 5.6 vCPU-minutes.", "Of these, the runs added for a study of the band edges with spin–orbit coupling (methods run: r²SCAN+SOC) used 96 vCPU-seconds.", "A calculation may also rest on runs that weren't added for it."]}}